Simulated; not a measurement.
{"formula": "KBa2Os3O12", "space_group": "R-3m", "property": "Mössbauer parameters", "of": {"nucleus": "189Os"}, "method": {"name": "r²SCAN", "program": "dft", "known_error": "These runs use the DFT code's usual PAW data, as the ground state did."}, "notes": ["The parameters are for atoms at rest. Velocities are for the γ ray of 36.2 keV. The coupling is eQVzz, for the ground level's tabulated quadrupole moment Q of +860 mb (Stone, IAEA, INDC(NDS)-0833, 2021).", "The hyperfine field rests on the calculated magnetic order, leaves out its orbital and dipolar parts, which can be as large, and isn't given as a value. It has hardly been tested at this nucleus, and may be several times off.", "The isomer shift is against a source of ¹⁸⁹Ir, from the density at the nucleus by a straight line that is fitted to the measured shifts of 5 sites. So few sites, none of them in an alloy, make the known error itself unsure, and three of them are complex ions, which we calculated in salts of our own choice. We haven't compared this nucleus's calculated couplings with measured ones.", "Spin–orbit coupling is left out, which can move the gradients at and beside Os. In our tests it moved some heavy elements' by next to nothing, and Bi's in Bi₂Se₃ by over half.", "The gradients are those of the magnetic state, whose order, uneven filling of the orbitals or slight distortion can give a site a gradient or an asymmetry that the structure's symmetry forbids.", "The remaining notes are on the crystal's structure and ground state.", "Without a U, r²SCAN can turn an insulating oxide or halide with moments into a metal.", "r²SCAN can give a metal moments that are too large, or that the real one lacks, and can choose the wrong order."], "caution": "The crystal's structure or ground state is in some doubt; see the notes after the results.", "values": {"sites": {"Os": {"isomer_shift_mm_per_s": -1.16, "quadrupole_coupling_mm_per_s": -11.76, "Vzz_1e21_V_per_m2": -16.5, "asymmetry": 0.1, "Vzz_axis": "at 15° to its shortest bond (to O)", "contact_hyperfine_field_T": null}}}, "structure": {"cell": {"a": 7.257, "c": 16.775}, "sites": [["K", "3a", 0, 0, 0], ["Ba", "6c", 0, 0, 0.3943], ["Os", "9d", 0.5, 0, 0.5], ["O", "18h", 0.1296, 0.8704, 0.7311], ["O", "18h", 0.1358, 0.8642, 0.1443]], "relaxed_in": "r²SCAN", "starting_structure": "a calculated one from the Alexandria database"}, "ground_state": {"method": "r²SCAN", "program": "dft", "energy_above_hull_meV_per_atom": 19, "magnetic_order": "ferromagnetic", "kind_of_order_is_decided_in_this_method": false}, "notes_on_the_results": {"notes": ["At Os the calculation gives a contact hyperfine field of −1.9 T, counted as positive along the crystal's net spin moment.", "By Löwdin's projections in the DFT code, Os's d orbitals hold 5.60 electrons, and dxy + dx²−y² − (dxz + dyz)/2 − dz² is +0.58, with z along the axis of Vzz. These counts move charge from anions to cations, so they compare only between sites with like neighbours, and to about 0.03 electron. A positive imbalance makes Vzz more positive, but uneven p orbitals, which aren't counted, often outweigh it.", "The remaining notes are on the crystal's structure and ground state.", "The magnetic order is undecided, since a rougher run with opposed spins, which are slight within the atomic spheres, ended near or below parallel spins and wasn't followed up."]}, "run_times": {"this_property": ["r²SCAN single point with electric field gradients (18 atoms, 9×9×9 k-mesh, spin-polarised): 89 s on 16 vCPUs (Intel Xeon).", "r²SCAN single point with electric field gradients on a coarser k-mesh as a check (18 atoms, 7×7×7 k-mesh, spin-polarised): 1.8 min on 4 vCPUs (Intel Xeon).", "r²SCAN single point (18 atoms, 7×7×7 k-mesh, spin-polarised): 40 s on 16 vCPUs (Intel Xeon).", "Together these used 42 vCPU-minutes."]}}